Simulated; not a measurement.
{"formula": "C8H8Ag2N6O11Zn", "space_group": "P-1", "property": "spin–orbit splittings at the band edges", "method": {"name": "r²SCAN with spin–orbit coupling", "program": "dft", "known_error": "In our tests on 11 semiconductors with no atom heavier than tellurium, r²SCAN's split-off energies were typically 5% under the measured ones (in Carrier and Wei, arXiv:cond-mat/0403409), while its gaps are usually too narrow, and its spin splittings have had only one test against measurement (Sakano et al., arXiv:1205.3005)."}, "notes": ["The bands, and so the gap, were made self-consistent with spin–orbit coupling, with no atom moved.", "The crystal has an inversion, which with time reversal keeps every level twofold, so no band's spins are split.", "Coordinates of k are in the reciprocal axes of the conventional cell.", "The remaining notes are on the crystal's structure and ground state.", "r²SCAN+rVV10 puts Cu's and Ag's filled d levels too high, so such a compound's gap is typically 0.6 to 1.1 eV too narrow, and can close."], "structure": {"cell": {"a": 6.107, "b": 8.546, "c": 14.314, "alpha": 75.07, "beta": 89.92, "gamma": 89.53}, "sites": [["Ag", "2i", 0.1252, 0.07, 0.3923], ["Ag", "2i", 0.2087, 0.4872, 0.7592], ["Zn", "2i", 0.0411, 0.9422, 0.145], ["C", "2i", 0.1711, 0.2802, 0.0652], ["C", "2i", 0.1922, 0.2582, 0.1695], ["C", "2i", 0.2114, 0.4064, 0.984], ["C", "2i", 0.2888, 0.5731, 0.9766], ["C", "2i", 0.3728, 0.4794, 0.3901], ["C", "2i", 0.3835, 0.1566, 0.5868], ["C", "2i", 0.4625, 0.7859, 0.4949], ["C", "2i", 0.4702, 0.6549, 0.5767], ["O", "2i", 0.0436, 0.7653, 0.2686], ["O", "2i", 0.1516, 0.1226, 0.2234], ["O", "2i", 0.1902, 0.4755, 0.4382], ["O", "2i", 0.2009, 0.2326, 0.5808], ["O", "2i", 0.2485, 0.3789, 0.2027], ["O", "2i", 0.2803, 0.9855, 0.8273], ["O", "2i", 0.3136, 0.6666, 0.8951], ["O", "2i", 0.3246, 0.606, 0.0572], ["O", "2i", 0.3578, 0.8809, 0.1138], ["O", "2i", 0.4144, 0.5934, 0.32], ["O", "2i", 0.4402, 0.0391, 0.6536], ["N", "2i", 0.0924, 0.1566, 0.034], ["N", "2i", 0.0877, 0.2013, 0.9391], ["N", "2i", 0.1595, 0.3519, 0.9069], ["N", "2i", 0.1662, 0.7857, 0.5783], ["N", "2i", 0.2714, 0.8624, 0.4984], ["N", "2i", 0.283, 0.66, 0.6262], ["H", "2i", 0.0418, 0.229, 0.6733], ["H", "2i", 0.1858, 0.7112, 0.2893], ["H", "2i", 0.1839, 0.3747, 0.497], ["H", "2i", 0.3007, 0.868, 0.8571], ["H", "2i", 0.3255, 0.0035, 0.7578], ["H", "2i", 0.378, 0.7851, 0.0892], ["H", "2i", 0.4975, 0.9187, 0.1333], ["H", "2i", 0.2833, 0.4791, 0.1443]], "relaxed_in": "r²SCAN+rVV10", "starting_structure": "a measured one from the Crystallography Open Database"}, "values": {"r²SCAN_gap_without_the_coupling_eV": 2.55, "r²SCAN_gap_with_the_coupling_eV": 2.53, "valence_top_at": "zone-boundary point k = (0.5, 0.5, 0)", "conduction_bottom_at": "zone-boundary point k = (0, 0.5, 0.5)", "valence_spin_splitting_meV": 0, "valence_spin_splitting_coefficient_α_eV_Å": 0, "conduction_spin_splitting_meV": 0, "conduction_spin_splitting_coefficient_α_eV_Å": 0}, "ground_state": {"method": "r²SCAN+rVV10", "program": "dft", "energy_above_hull_meV_per_atom": 183, "magnetic_order": "none"}, "notes_on_the_results": {"notes": ["Without the coupling, neither edge is a threefold level that lies clear of the other bands, so no split-off energy is given."]}, "run_times": {"this_property": ["r²SCAN single point, 2 runs (72 atoms): 12 s (18 k-points) and 32 s (64 k-points) on 16 vCPUs (AMD EPYC).", "r²SCAN single point with band energies, 2 runs (72 atoms, 18 k-points): 34 s (bands at 44 k-points) and 46 s (bands at 80 k-points) on 16 vCPUs (AMD EPYC).", "r²SCAN+SOC single point with band energies (72 atoms, 18 k-points, with a search for the band edges over many further k-points): 1.9 min on 16 vCPUs (AMD EPYC).", "Together these used 63 vCPU-minutes."]}}